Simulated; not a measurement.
{"formula": "Zn2GaAl", "space_group": "P4/mmm", "property": "relaxed structure and formation energy", "method": {"name": "r²SCAN", "program": "dft", "known_error": "On alloys and other crystals with few anions or none in our tests, it missed measured formation enthalpies by 0.05 eV per atom and volumes by 1.5% on average. Its competing phases and elements may have used any of our builds. Put on one zero, their energies agreed within 0.13 meV per atom in nine of ten, but about one magnetic run in fifty ended in another state."}, "notes": ["A learned potential took the relaxation's first steps, and DFT finished it. No distortion of lower symmetry was looked for, except any that an order of spins or orbitals brings, so the crystal may be unstable against one.", "The hull is built from a list of measured and predicted phases of these elements, in the same method. Most of those were relaxed by a learned potential and then loosely by DFT, which in a few left the potential's cell as it was.", "The states at the Fermi level are averaged over about 0.1 eV.", "The formation energy is relative to hcp Zn, α-Ga and fcc Al.", "Our list of phases has no other structure of this formula, so none was compared."], "structure": {"cell": {"a": 3.942, "c": 3.983}, "sites": [["Zn", "2e", 0, 0.5, 0.5], ["Ga", "1a", 0, 0, 0], ["Al", "1c", 0.5, 0.5, 0]], "relaxed_in": "r²SCAN", "before_relaxation": {"source": "a calculated one from the Alexandria database", "space_group": "P4/mmm", "cell": {"a": 4.07, "c": 3.951}, "sites": [["Zn", "2e", 0, 0.5, 0.5], ["Ga", "1a", 0, 0, 0], ["Al", "1c", 0.5, 0.5, 0]]}}, "values": {"formation_energy_eV_per_atom": 0.072, "energy_above_hull_meV_per_atom": 72, "cohesive_energy_eV_per_atom": 2.27, "band_gap_eV": 0.0, "states_at_fermi_level_per_eV_per_atom": 0.29, "unenhanced_sommerfeld_coefficient_mJ_per_K2_per_mol_of_atoms": 0.69, "density_g_per_cm3": 6.1, "volume_Å3_per_atom": 15.47, "magnetic_order": "none", "dimensions_of_bonding": 3, "is_polar": false, "nearest_neighbours_Å": {"Ga–Al": 2.79, "Zn–Zn": 2.79}, "neighbours": {"Zn": "4 Zn at 2.79 Å, 4 Ga at 2.80 Å and 4 Al at 2.80 Å [cuboctahedron]", "Ga": "4 Al at 2.79 Å and 8 Zn at 2.80 Å [cuboctahedron]", "Al": "4 Ga at 2.79 Å and 8 Zn at 2.80 Å [cuboctahedron]"}, "shortest_distances_of_other_pairs_Å": {"Ga–Ga": 3.94, "Al–Al": 3.94}, "lowest_mixture_of_other_formulas": [{"formula": "Zn", "share_of_atoms": 0.5}, {"formula": "Al", "share_of_atoms": 0.25}, {"formula": "Ga", "share_of_atoms": 0.25}], "energy_above_that_mixture_meV_per_atom": 72}, "notes_on_the_results": {"notes": ["No lower state came from starting with parallel spins."]}, "run_times": {"relaxation_and_ground_state": ["The learned potential PET-MAD, first guess at the structure, which DFT may not use (4 atoms): 9 s on 4 vCPUs (AMD EPYC).", "r²SCAN single point, 4 runs (4 atoms): from 5 s (490 k-points, light settings) to 10 s (490 k-points, spin-polarised, light settings) on 4 vCPUs (Intel Xeon), summing to 28 s.", "r²SCAN relaxation (4 atoms, 588 k-points, 5 steps): 13 s on 4 vCPUs (Intel Xeon).", "r²SCAN relaxation (4 atoms, 3,380 k-points, 5 steps): 6 s on 16 vCPUs (Intel Xeon).", "r²SCAN single point with band energies (4 atoms, 686 k-points, bands at 307 k-points): 9 s on 4 vCPUs (Intel Xeon).", "Together these used 5.5 vCPU-minutes."]}}